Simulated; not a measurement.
{"formula": "SnS", "space_group": "Pnma", "property": "the electronic and static permittivities, Born charges and optical vibrations at Γ", "method": {"name": "the dielectric response, starting from the crystal as relaxed in PBE", "program": "our DFT code", "run_in": "PBE", "as_run": ["Our DFT code calculated the response to a field and the vibrations at Γ by perturbation theory in PBE, for the relaxed crystal."], "by_quantity": ["birefringence: PBE, of the electrons alone, at long wavelengths; in size", "refractive index: PBE, of the electrons alone, at long wavelengths"], "in_general": "Perturbation theory gives the electronic permittivity and, except in most magnets, the Born charges. Where it can't take the ground state's functional, another stands in. Harmonic vibrations give the ions' part. Against measurements, r²SCAN's electronic permittivity was typically 5% off (HSE06's 2%), at worst 31% high or 66% low, and the top frequency 3%. Across 120 crystals, r²SCAN's static permittivity was typically 4% off below 20, and 21% above. Our DFT code gives the electrons' response and force constants. A repeat uses VASP. Our own scripts take slopes where runs give only forces or Berry phases, impose symmetry and sum rules, find the modes, and apply Gonze and Lee's formulas.", "caveats": ["In our tests r²SCAN's ε∞ was 7% above measurement in GaAs, but 29% in Cu₂O, whose band edge has d states."]}, "notes": ["Our DFT code calculated the response to a field and the vibrations at Γ by perturbation theory in PBE, for the relaxed crystal."], "caution": "Some of these results are doubtful; see the notes after them.", "values": {"electronic_permittivity": 13.26, "static_permittivity": 29.6, "refractive_index": 3.642, "birefringence": 0.204, "lowest_optical_vibration_at_Γ_in_cm⁻¹": 36, "highest_vibration_at_Γ_without_the_longitudinal_shift_in_cm⁻¹": 275, "highest_vibration_at_Γ_with_the_longitudinal_shift_in_cm⁻¹": 275}, "structure": {"cell": {"a": 11.442, "b": 4.021, "c": 4.46}, "sites": [["Sn", "4c", 0.1215, 0.25, 0.1309], ["S", "4c", 0.3499, 0.25, 0.0227]], "relaxed_in": "PBE", "starting_structure": "a measured one from the Crystallography Open Database"}, "notes_on_the_results": {"notes": ["Electronic permittivity ε∞, with the ions held: 12.96 along a, 14.16 along b and 12.67 along c, with a mean of 13.26. Well below the gap and above the vibrations, the mean gives a refractive index of 3.642, and the birefringence is 0.204. Light that passes straight through the layers has indices of 3.559 and 3.763, which differ by 0.204. In PBE, whose gaps are usually too narrow, the least direct gap is only 1.10 eV, so the index and the figures that follow from it may be too large. In our tests r²SCAN's ε∞ was 7% above measurement in GaAs, but 29% in Cu₂O, whose band edge has d states.", "Born charges in e, as means over directions: Sn +3.39 (principal values +2.92, +3.55 and +3.68), S −3.39 (principal values −3.94, −3.68 and −2.53).", "Static permittivity, with the ions free and the cell held: 25.6 along a, 37.0 along b and 26.3 along c, with a mean of 29.6. For a field straight across the layers it is 25.6. Of the 16.4 that the ions add to the mean, 7.60 comes from the vibration at 150 cm⁻¹ (kinetic energy 79% S and 21% Sn), 3.50 from that at 189 cm⁻¹ (80% S and 20% Sn) and 2.32 from that at 182 cm⁻¹ (70% S and 30% Sn). The lowest vibration that adds 0.1 or more is at 70 cm⁻¹ (90% Sn and 10% S), and adds 0.16. The polar vibrations' mean frequency, weighted by what each adds and taken over inverse squares, is 148 cm⁻¹.", "Optical vibrations at Γ, without the longitudinal shift, run from 36 to 275 cm⁻¹, and number 21. The lowest one's kinetic energy is 84% Sn and 16% S, and the highest one's 82% S and 18% Sn. With the field that a long polar wave brings, the polar vibrations reach 270 cm⁻¹ at most, so the highest frequency is still the 275 of one that isn't polar."], "on_the_method": {"caveats": ["In PBE, whose gaps are usually too narrow, the least direct gap is only 1.10 eV, so the index and the figures that follow from it may be too large."]}}, "run_times": {"this_calculation": ["Our DFT code, PBE DFPT Γ-point phonons, permittivity and Born charges with their ground state (8 atoms, 100 k-points, 1,008-point k-mesh for the field's response in a reduced basis): 2.3 min on 16 vCPUs (AMD EPYC)."]}}